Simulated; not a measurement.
{"formula": "MnWO4", "space_group": "P2/c", "property": "the optical frequencies, with the atoms that move in each", "method": {"name": "lattice dynamics at Γ, starting from the crystal as relaxed in B3LYP", "program": "our DFT code", "run_in": "B3LYP", "as_run": ["Our DFT code calculated the vibrations at Γ by perturbation theory in B3LYP, for the relaxed crystal, in its magnetic order. The force constants come from a coarser k-mesh than usual, on which soft polar vibrations come out too soft."], "in_general": "The harmonic frequencies at the zone centre of the primitive cell are calculated in the ground state's own method and magnetic order, for a metal or an insulator. They leave out the longitudinal shift, anharmonicity and the rest of the zone, so they can't show that a crystal is stable. Against 15 or more crystals' measurements, r²SCAN's and HSE06's highest frequency was typically 2 or 3% off, more if soft. Our DFT code gives the force constants, or VASP the forces on displaced atoms, from which our own scripts take them. The scripts impose the crystal's symmetry and the acoustic sum rule, and find the modes."}, "notes": ["Our DFT code calculated the vibrations at Γ by perturbation theory in B3LYP, for the relaxed crystal, in its magnetic order. The force constants come from a coarser k-mesh than usual, on which soft polar vibrations come out too soft."], "structure": {"cell": {"a": 4.849, "b": 5.856, "c": 5.027, "beta": 91.01}, "sites": [["Mn", "2e", 0, 0.1841, 0.25], ["W", "2f", 0.5, 0.6793, 0.25], ["O", "4g", 0.2497, 0.1306, 0.6051], ["O", "4g", 0.291, 0.3959, 0.0572]], "relaxed_in": "B3LYP", "starting_structure": "a measured one from the Crystallography Open Database"}, "values": {"lowest_optical_vibration_at_Γ_in_cm⁻¹": 81, "highest_vibration_at_Γ_without_the_longitudinal_shift_in_cm⁻¹": 878}, "notes_on_the_results": {"notes": ["Optical vibrations at Γ in cm⁻¹, each with the element that has the largest share of its kinetic energy: 81 (80% W), 129 (46% W), 148 (45% Mn), 153 (60% Mn), 154 (81% Mn), 172 (79% O), 179 (74% Mn), 185 (78% Mn), 191 (52% Mn), 246 (84% O), 254 (71% O), 264 (96% O), 269 (39% W), 283 (72% O), 300 (96% O), 310 (100% O), 330 (98% O), 343 (83% O), 344 (87% O), 402 (97% O), 411 (100% O), 426 (96% O), 478 (97% O), 496 (98% O), 532 (99% O), 539 (90% O), 647 (98% O), 648 (95% O), 685 (97% O), 748 (89% O), 758 (91% O), 852 (99% O), 878 (96% O). In a polar crystal these are the transverse frequencies.", "Each element's frequency in cm⁻¹, if one of its atoms moved in every primitive cell, all in step, with the other atoms held, as a root mean square over sites and directions: Mn 181, W 253 and O 501. The root mean square of all the frequencies at Γ, with the three acoustic ones as zero, is 428 cm⁻¹."]}, "run_times": {"this_calculation": ["Our DFT code, B3LYP DFPT Γ-point phonons with their ground state (24 atoms, 18 k-points, spin-polarised): 77 min on 32 vCPUs (Intel Xeon)."]}}